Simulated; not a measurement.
{"material": "monolayer PtTe₂ on As(01-12)", "family": "contacts to monolayer semiconductors", "design": {"channel": "1T-PtTe2", "contact": "As", "face": "(01-12)"}, "system": "monolayer PtTe₂ on As(01-12)", "channel": "PtTe₂", "contact": "As", "contact_structure": "arsenic type", "contact_face": "(01-12)", "method": "One unstrained sheet on a slab of the contact, relaxed in r²SCAN+rVV10 by our DFT code, with 0.1 eV of Gaussian smearing, from a structure that the learned potential PET-MAD had chosen and relaxed. The free sheet's HSE06 band edges, with spin–orbit shifts from r²SCAN in VASP, are placed by the electrostatic potential at the sheet's innermost atoms. The values are the cells' weighted mean.", "check_against_measurements": {"summary": "Against published spectra of 18 monolayers on clean conductors (such as those of Bruix et al.), hole barriers were 0.20 eV off (root mean square, and 0.64 at worst), and the change from one channel to another 0.13 eV off, while three monolayer transistors' electron barriers (Xing et al. and Liu et al.) were 0.16 to 0.63 eV under the calculated ones. The change from one contact to another is much less sure: in those spectra it was 0.23 eV off, no better than predicting no change (0.20), and in devices, mostly of thicker flakes that were calculated as one sheet, it was 0.34 eV off against 0.42, a gain that rests on one laboratory's series, with only 5 of 14 large calculated changes measured at half their size or more. One more measured contact gave no result, as its relaxation didn't settle. A later comparison, with one spectrum each of MoSSe, WSSe, PtTe₂, phosphorene, arsenene and PbI₂ (such as that of Sakano et al.), was worse: their hole barriers were 0.38 eV off (0.73 for phosphorene), and a change of channel 0.41 eV, against 0.73 for predicting none. Beyond those, only the dichalcogenides of Mo and W, PtSe₂, InSe and GaSe were compared. The other properties, the metallic compounds and most of the other contacts weren't.", "properties": {"electron barrier": {"bar": "missed, with an error of 0.23 eV in a change of contact in spectra, against 0.20 for predicting no change, though it met the bar in devices and, over all the spectra, for a change of channel", "least_change_taken_as_resolved": "0.45 eV"}, "hole barrier": {"bar": "missed, with an error of 0.23 eV in a change of contact in spectra, against 0.20 for predicting no change, though it met the bar in devices and, over all the spectra, for a change of channel", "least_change_taken_as_resolved": "0.45 eV"}}, "failed": {"a barrier's change between two contacts, against spectra": "an error in a change of 0.23 eV, against a bar of 0.40 and 0.20 for predicting no change, though it beat that against devices"}}, "limits": "This is an ideal, clean and static contact to an undoped sheet, unlike a metal that is evaporated straight onto one. The free sheet's edges are moved rigidly, which leaves out the contact's screening of the gap and the mixing of their states. Barriers read from transistors can be far lower. Only pure Fe, Co and Ni have spin, and no charge density wave is looked for, though a contact's free top layer can relax into one. The sheet can shift one thin slab's work function by up to about 0.3 eV.", "definitions": "The electron barrier is the sheet's conduction edge less the Fermi level, and the hole barrier the Fermi level less its valence edge. The spacing is between the two facing planes of atoms. The work of separation parts the two without letting either relax.", "free_sheet": {"structure": "1T", "lattice_A": [3.959, 3.959], "ionisation_energy_eV": 4.578, "electron_affinity_eV": 3.926}, "values": {"electron_barrier_eV": 0.549, "hole_barrier_eV": 0.102, "work_function_of_slab_underside_eV": 4.56, "vacuum_level_change_on_adding_sheet_eV": -0.113, "rigid_work_of_separation_J_per_m2": 0.391, "spacing_between_outer_planes_A": 3.28}, "cells": [{"contact_thickness": "8 planes", "contact_strains": [0.0098, -0.0168], "area_A2": 203.57, "weight": 0.5, "values": {"electron_barrier_eV": 0.397, "hole_barrier_eV": 0.254, "work_function_of_slab_underside_eV": 4.353, "vacuum_level_change_on_adding_sheet_eV": -0.055, "rigid_work_of_separation_J_per_m2": 0.38, "spacing_between_outer_planes_A": 3.303}, "largest_force_eV_per_A": 0.019, "structure_from_learned_potential": {"cell_A": [[-5.938, -10.285, 0.0], [13.855, -10.285, 0.0], [0.0, 0.0, 28.428]], "symbols": ["Te", "Pt", "Te", "Te", "Pt", "Te", "Te", "Pt", "Te", "Te", "Pt", "Te", "Te", "Pt", "Te", "Te", "Pt", "Te", "Te", "Pt", "Te", "Te", "Pt", "Te", "Te", "Pt", "Te", "Te", "Pt", "Te", "Te", "Pt", "Te", "Te", "Pt", "Te", "Te", "Pt", "Te", "Te", "Pt", "Te", "Te", "Pt", "Te", "As", "As", "As", "As", "As", "As", "As", "As", "As", "As", "As", "As", "As", "As", "As", "As", "As", "As", "As", "As", "As", "As", "As", "As", "As", "As", "As", "As", "As", "As", "As", "As", "As", "As", "As", "As", "As", "As", "As", "As", "As", "As", "As", "As", "As", "As", "As", "As", "As", "As", "As", "As", "As", "As", "As", "As", "As", "As", "As", "As", "As", "As", "As", "As", "As", "As", "As", "As", "As", "As", "As", "As", "As", "As", "As", "As", "As", "As", "As", "As", "As", "As", "As", "As", "As", "As", "As", "As", "As", "As", "As", "As", "As", "As", "As", "As", "As", "As", "As", "As", "As", "As", "As", "As"], "positions_A": [[6.511, -27.48, 21.424], [6.51, -25.196, 19.995], [8.486, -26.337, 18.576], [4.536, -24.052, 21.422], [4.536, -21.768, 19.989], [6.52, -22.904, 18.57], [2.551, -20.638, 21.414], [2.555, -18.342, 20.004], [4.529, -19.475, 18.565], [12.454, -30.9, 21.404], [12.451, -28.62, 19.973], [14.445, -29.765, 18.564], [10.478, -27.481, 21.41], [10.472, -25.193, 19.991], [12.461, -26.325, 18.563], [8.492, -24.057, 21.418], [8.494, -21.769, 20.0], [10.471, -22.91, 18.569], [6.51, -20.625, 21.417], [6.511, -18.341, 19.991], [8.496, -19.487, 18.575], [4.538, -17.195, 21.416], [4.531, -14.913, 19.984], [6.519, -16.057, 18.567], [14.42, -27.495, 21.425], [14.433, -25.2, 20.012], [16.402, -26.346, 18.578], [12.449, -24.056, 21.428], [12.457, -21.774, 19.994], [14.441, -22.927, 18.577], [10.482, -20.633, 21.427], [10.474, -18.345, 20.005], [12.454, -19.491, 18.573], [8.49, -17.203, 21.426], [8.491, -14.914, 20.007], [10.467, -16.065, 18.583], [6.503, -13.761, 21.414], [6.512, -11.483, 19.979], [8.501, -12.641, 18.574], [16.418, -24.054, 21.418], [16.408, -21.769, 19.994], [18.379, -22.911, 18.558], [14.43, -20.629, 21.418], [14.426, -18.341, 20.0], [16.394, -19.479, 18.568], [5.426, -17.713, 15.243], [2.687, -14.55, 15.238], [-0.055, -11.385, 15.229], [-2.806, -8.212, 15.237], [8.308, -15.325, 15.246], [5.581, -12.177, 15.236], [2.852, -9.032, 15.22], [0.115, -5.866, 15.214], [11.2, -12.969, 15.232], [8.46, -9.8, 15.249], [5.727, -6.638, 15.249], [2.997, -3.474, 15.239], [0.254, -0.309, 15.238], [-2.555, -11.308, 15.213], [8.552, -18.425, 15.206], [5.813, -15.261, 15.214], [3.081, -12.098, 15.221], [0.348, -8.936, 15.215], [-2.402, -5.762, 15.201], [8.689, -12.867, 15.191], [5.96, -9.713, 15.2], [3.231, -6.569, 15.217], [0.503, -3.411, 15.218], [11.612, -10.525, 15.213], [8.866, -7.356, 15.213], [0.189, -14.476, 15.218], [8.568, -7.037, 12.764], [-0.11, -14.157, 12.764], [-2.851, -10.992, 12.764], [8.264, -18.113, 12.764], [5.523, -14.948, 12.764], [2.782, -11.784, 12.764], [0.042, -8.619, 12.764], [-2.699, -5.455, 12.764], [8.416, -12.575, 12.764], [5.675, -9.41, 12.764], [2.935, -6.246, 12.764], [0.194, -3.081, 12.764], [11.309, -10.201, 12.764], [0.562, -0.649, 12.772], [5.739, -18.054, 12.772], [2.998, -14.889, 12.772], [0.258, -11.725, 12.772], [-2.483, -8.56, 12.772], [8.631, -15.68, 12.772], [5.891, -12.516, 12.772], [3.15, -9.351, 12.772], [0.41, -6.187, 12.772], [11.524, -13.307, 12.772], [8.784, -10.142, 12.772], [6.043, -6.978, 12.772], [3.302, -3.813, 12.772], [6.022, -6.953, 9.513], [3.281, -3.789, 9.513], [0.541, -0.624, 9.513], [5.717, -18.029, 9.513], [2.977, -14.865, 9.513], [0.236, -11.7, 9.513], [-2.504, -8.536, 9.513], [8.61, -15.656, 9.513], [5.87, -12.491, 9.513], [3.129, -9.327, 9.513], [0.388, -6.162, 9.513], [11.503, -13.282, 9.513], [8.762, -10.118, 9.513], [11.871, -10.85, 9.466], [9.13, -7.686, 9.466], [0.452, -14.806, 9.466], [-2.289, -11.641, 9.466], [8.826, -18.762, 9.466], [6.085, -15.597, 9.466], [3.344, -12.432, 9.466], [0.604, -9.268, 9.466], [-2.137, -6.104, 9.466], [8.978, -13.224, 9.466], [6.237, -10.059, 9.466], [3.497, -6.895, 9.466], [0.756, -3.73, 9.466], [3.476, -6.87, 7.047], [0.735, -3.706, 7.047], [11.85, -10.826, 7.047], [9.109, -7.661, 7.047], [0.43, -14.781, 7.047], [-2.31, -11.617, 7.047], [8.804, -18.737, 7.047], [6.064, -15.572, 7.047], [3.323, -12.408, 7.047], [0.583, -9.244, 7.047], [-2.158, -6.079, 7.047], [8.957, -13.199, 7.047], [6.216, -10.035, 7.047], [9.324, -10.767, 7.0], [6.584, -7.602, 7.0], [3.843, -4.438, 7.0], [1.103, -1.273, 7.0], [6.279, -18.678, 7.0], [3.539, -15.514, 7.0], [0.798, -12.349, 7.0], [-1.942, -9.185, 7.0], [9.172, -16.305, 7.0], [6.432, -13.14, 7.0], [3.691, -9.976, 7.0], [0.95, -6.811, 7.0], [-1.79, -3.647, 7.0]]}, "structure_after_dft": {"cell_A": [[-5.938, -10.285, 0.0], [13.855, -10.285, 0.0], [0.0, 0.0, 28.428]], "symbols": ["Te", "Pt", "Te", "Te", "Pt", "Te", "Te", "Pt", "Te", "Te", "Pt", "Te", "Te", "Pt", "Te", "Te", "Pt", "Te", "Te", "Pt", "Te", "Te", "Pt", "Te", "Te", "Pt", "Te", "Te", "Pt", "Te", "Te", "Pt", "Te", "Te", "Pt", "Te", "Te", "Pt", "Te", "Te", "Pt", "Te", "Te", "Pt", "Te", "As", "As", "As", "As", "As", "As", "As", "As", "As", "As", "As", "As", "As", "As", "As", "As", "As", "As", "As", "As", "As", "As", "As", "As", "As", "As", "As", "As", "As", "As", "As", "As", "As", "As", "As", "As", "As", "As", "As", "As", "As", "As", "As", "As", "As", "As", "As", "As", "As", "As", "As", "As", "As", "As", "As", "As", "As", "As", "As", "As", "As", "As", "As", "As", "As", "As", "As", "As", "As", "As", "As", "As", "As", "As", "As", "As", "As", "As", "As", "As", "As", "As", "As", "As", "As", "As", "As", "As", "As", "As", "As", "As", "As", "As", "As", "As", "As", "As", "As", "As", "As", "As", "As", "As"], "positions_A": [[6.501, -27.475, 21.316], [6.503, -25.203, 19.889], [8.5, -26.344, 18.518], [4.538, -24.056, 21.31], [4.531, -21.778, 19.89], [6.525, -22.91, 18.491], [2.558, -20.645, 21.313], [2.557, -18.352, 19.912], [4.526, -19.492, 18.484], [12.441, -30.904, 21.317], [12.441, -28.621, 19.907], [14.426, -29.761, 18.51], [10.464, -27.484, 21.324], [10.465, -25.194, 19.931], [12.438, -26.326, 18.511], [8.468, -24.062, 21.324], [8.484, -21.774, 19.931], [10.455, -22.914, 18.52], [6.492, -20.63, 21.317], [6.504, -18.352, 19.902], [8.492, -19.501, 18.518], [4.536, -17.205, 21.313], [4.527, -14.924, 19.897], [6.516, -16.067, 18.508], [14.43, -27.499, 21.32], [14.434, -25.209, 19.912], [16.401, -26.364, 18.493], [12.464, -24.057, 21.323], [12.453, -21.779, 19.901], [14.433, -22.933, 18.497], [10.486, -20.632, 21.322], [10.467, -18.35, 19.91], [12.444, -19.49, 18.497], [8.485, -17.209, 21.318], [8.482, -14.918, 19.92], [10.445, -16.064, 18.503], [6.494, -13.768, 21.317], [6.5, -11.483, 19.908], [8.476, -12.636, 18.514], [16.412, -24.07, 21.314], [16.399, -21.778, 19.918], [18.372, -22.916, 18.51], [14.417, -20.633, 21.318], [14.416, -18.345, 19.919], [16.391, -19.489, 18.525], [5.41, -17.706, 15.212], [2.673, -14.539, 15.207], [-0.067, -11.375, 15.198], [-2.811, -8.211, 15.204], [8.308, -15.331, 15.211], [5.575, -12.171, 15.2], [2.837, -9.014, 15.18], [0.089, -5.851, 15.181], [11.194, -12.962, 15.208], [8.459, -9.792, 15.226], [5.726, -6.63, 15.217], [2.986, -3.47, 15.202], [0.239, -0.306, 15.202], [-2.551, -11.307, 15.185], [8.558, -18.428, 15.179], [5.818, -15.265, 15.18], [3.083, -12.102, 15.188], [0.346, -8.938, 15.187], [-2.401, -5.77, 15.172], [8.705, -12.888, 15.164], [5.968, -9.727, 15.176], [3.235, -6.568, 15.191], [0.496, -3.406, 15.19], [11.608, -10.523, 15.184], [8.863, -7.354, 15.185], [0.19, -14.472, 15.19], [8.568, -7.037, 12.736], [-0.11, -14.157, 12.736], [-2.851, -10.992, 12.736], [8.264, -18.113, 12.736], [5.523, -14.948, 12.736], [2.782, -11.784, 12.736], [0.042, -8.619, 12.736], [-2.699, -5.455, 12.736], [8.416, -12.575, 12.736], [5.675, -9.41, 12.736], [2.935, -6.246, 12.736], [0.194, -3.081, 12.736], [11.309, -10.201, 12.736], [0.562, -0.649, 12.723], [5.739, -18.054, 12.723], [2.998, -14.889, 12.723], [0.258, -11.725, 12.723], [-2.483, -8.56, 12.723], [8.631, -15.68, 12.723], [5.891, -12.516, 12.723], [3.15, -9.351, 12.723], [0.41, -6.187, 12.723], [11.524, -13.307, 12.723], [8.784, -10.142, 12.723], [6.043, -6.978, 12.723], [3.302, -3.813, 12.723], [6.022, -6.953, 9.62], [3.281, -3.789, 9.62], [0.541, -0.624, 9.62], [5.717, -18.029, 9.62], [2.977, -14.865, 9.62], [0.236, -11.7, 9.62], [-2.504, -8.536, 9.62], [8.61, -15.656, 9.62], [5.87, -12.491, 9.62], [3.129, -9.327, 9.62], [0.388, -6.162, 9.62], [11.503, -13.282, 9.62], [8.762, -10.118, 9.62], [11.871, -10.85, 9.585], [9.13, -7.686, 9.585], [0.452, -14.806, 9.585], [-2.289, -11.641, 9.585], [8.826, -18.762, 9.585], [6.085, -15.597, 9.585], [3.344, -12.432, 9.585], [0.604, -9.268, 9.585], [-2.137, -6.104, 9.585], [8.978, -13.224, 9.585], [6.237, -10.059, 9.585], [3.497, -6.895, 9.585], [0.756, -3.73, 9.585], [3.476, -6.87, 7.158], [0.735, -3.706, 7.158], [11.85, -10.826, 7.158], [9.109, -7.661, 7.158], [0.43, -14.781, 7.158], [-2.31, -11.617, 7.158], [8.804, -18.737, 7.158], [6.064, -15.572, 7.158], [3.323, -12.408, 7.158], [0.583, -9.244, 7.158], [-2.158, -6.079, 7.158], [8.957, -13.199, 7.158], [6.216, -10.035, 7.158], [9.324, -10.767, 7.09], [6.584, -7.602, 7.09], [3.843, -4.438, 7.09], [1.103, -1.273, 7.09], [6.279, -18.678, 7.09], [3.539, -15.514, 7.09], [0.798, -12.349, 7.09], [-1.942, -9.185, 7.09], [9.172, -16.305, 7.09], [6.432, -13.14, 7.09], [3.691, -9.976, 7.09], [0.95, -6.811, 7.09], [-1.79, -3.647, 7.09]]}}, {"contact_thickness": "10 planes", "contact_strains": [0.0098, -0.0168], "area_A2": 203.57, "weight": 0.5, "values": {"electron_barrier_eV": 0.7, "hole_barrier_eV": -0.049, "work_function_of_slab_underside_eV": 4.766, "vacuum_level_change_on_adding_sheet_eV": -0.171, "rigid_work_of_separation_J_per_m2": 0.401, "spacing_between_outer_planes_A": 3.257}, "largest_force_eV_per_A": 0.024, "structure_from_learned_potential": {"cell_A": [[-5.938, -10.285, 0.0], [13.855, -10.285, 0.0], [0.0, 0.0, 31.221]], "symbols": ["Te", "Pt", "Te", "Te", "Pt", "Te", "Te", "Pt", "Te", "Te", "Pt", "Te", "Te", "Pt", "Te", "Te", "Pt", "Te", "Te", "Pt", "Te", "Te", "Pt", "Te", "Te", "Pt", "Te", "Te", "Pt", "Te", "Te", "Pt", "Te", "Te", "Pt", "Te", "Te", "Pt", "Te", "Te", "Pt", "Te", "Te", "Pt", "Te", "As", "As", "As", "As", "As", "As", "As", "As", "As", "As", "As", "As", "As", "As", "As", "As", "As", "As", "As", "As", "As", "As", "As", "As", "As", "As", "As", "As", "As", "As", "As", "As", "As", "As", "As", "As", "As", "As", "As", "As", "As", "As", "As", "As", "As", "As", "As", "As", "As", "As", "As", "As", "As", "As", "As", "As", "As", "As", "As", "As", "As", "As", "As", "As", "As", "As", "As", "As", "As", "As", "As", "As", "As", "As", "As", "As", "As", "As", "As", "As", "As", "As", "As", "As", "As", "As", "As", "As", "As", "As", "As", "As", "As", "As", "As", "As", "As", "As", "As", "As", "As", "As", "As", "As", "As", "As", "As", "As", "As", "As", "As", "As", "As", "As", "As", "As", "As", "As", "As", "As", "As", "As", "As", "As", "As", "As", "As", "As", "As", "As"], "positions_A": [[7.807, -31.452, 24.152], [7.807, -29.167, 22.725], [9.802, -30.317, 21.315], [5.839, -28.007, 24.146], [5.815, -25.726, 22.716], [7.801, -26.869, 21.293], [3.871, -24.574, 24.178], [3.833, -22.293, 22.745], [5.804, -23.422, 21.306], [13.737, -34.882, 24.221], [13.739, -32.59, 22.808], [15.693, -33.743, 21.363], [11.739, -31.442, 24.195], [11.758, -29.164, 22.756], [13.748, -30.323, 21.366], [9.771, -27.999, 24.149], [9.782, -25.723, 22.712], [11.782, -26.882, 21.329], [7.795, -24.575, 24.137], [7.798, -22.286, 22.738], [9.789, -23.429, 21.307], [5.807, -21.154, 24.177], [5.816, -18.864, 22.782], [7.794, -20.0, 21.338], [15.738, -31.442, 24.208], [15.717, -29.157, 22.776], [17.691, -30.276, 21.335], [13.732, -28.032, 24.199], [13.742, -25.739, 22.77], [15.722, -26.871, 21.343], [11.747, -24.601, 24.169], [11.773, -22.31, 22.734], [13.752, -23.465, 21.324], [9.798, -21.169, 24.164], [9.796, -18.874, 22.747], [11.763, -20.023, 21.309], [7.828, -17.742, 24.201], [7.809, -15.446, 22.796], [9.755, -16.588, 21.325], [17.683, -28.015, 24.209], [17.694, -25.735, 22.781], [19.68, -26.872, 21.368], [15.712, -24.595, 24.193], [15.725, -22.318, 22.748], [17.728, -23.459, 21.351], [5.357, -17.651, 18.144], [2.602, -14.478, 18.195], [-0.125, -11.306, 18.217], [-2.858, -8.15, 18.171], [8.246, -15.273, 18.162], [5.502, -12.105, 18.17], [2.772, -8.94, 18.144], [0.039, -5.792, 18.112], [11.154, -12.915, 18.11], [8.393, -9.736, 18.158], [5.665, -6.566, 18.191], [2.937, -3.404, 18.177], [0.199, -0.248, 18.134], [-2.588, -11.257, 18.036], [8.53, -18.378, 18.03], [5.78, -15.216, 18.02], [3.032, -12.058, 18.022], [0.293, -8.89, 18.031], [-2.449, -5.726, 18.033], [8.66, -12.844, 18.02], [5.914, -9.673, 18.012], [3.187, -6.504, 18.02], [0.455, -3.351, 18.035], [11.575, -10.479, 18.034], [8.821, -7.311, 18.024], [0.138, -14.426, 18.028], [8.568, -7.037, 15.519], [-0.11, -14.157, 15.519], [-2.851, -10.992, 15.519], [8.264, -18.113, 15.519], [5.523, -14.948, 15.519], [2.782, -11.784, 15.519], [0.042, -8.619, 15.519], [-2.699, -5.455, 15.519], [8.416, -12.575, 15.519], [5.675, -9.41, 15.519], [2.935, -6.246, 15.519], [0.194, -3.081, 15.519], [11.309, -10.201, 15.519], [0.562, -0.649, 15.493], [5.739, -18.054, 15.493], [2.998, -14.889, 15.493], [0.258, -11.725, 15.493], [-2.483, -8.56, 15.493], [8.631, -15.68, 15.493], [5.891, -12.516, 15.493], [3.15, -9.351, 15.493], [0.41, -6.187, 15.493], [11.524, -13.307, 15.493], [8.784, -10.142, 15.493], [6.043, -6.978, 15.493], [3.302, -3.813, 15.493], [6.022, -6.953, 12.709], [3.281, -3.789, 12.709], [0.541, -0.624, 12.709], [5.717, -18.029, 12.709], [2.977, -14.865, 12.709], [0.236, -11.7, 12.709], [-2.504, -8.536, 12.709], [8.61, -15.656, 12.709], [5.87, -12.491, 12.709], [3.129, -9.327, 12.709], [0.388, -6.162, 12.709], [11.503, -13.282, 12.709], [8.762, -10.118, 12.709], [11.871, -10.85, 12.517], [9.13, -7.686, 12.517], [0.452, -14.806, 12.517], [-2.289, -11.641, 12.517], [8.826, -18.762, 12.517], [6.085, -15.597, 12.517], [3.344, -12.432, 12.517], [0.604, -9.268, 12.517], [-2.137, -6.104, 12.517], [8.978, -13.224, 12.517], [6.237, -10.059, 12.517], [3.497, -6.895, 12.517], [0.756, -3.73, 12.517], [3.476, -6.87, 9.8], [0.735, -3.706, 9.8], [11.85, -10.826, 9.8], [9.109, -7.661, 9.8], [0.43, -14.781, 9.8], [-2.31, -11.617, 9.8], [8.804, -18.737, 9.8], [6.064, -15.572, 9.8], [3.323, -12.408, 9.8], [0.583, -9.244, 9.8], [-2.158, -6.079, 9.8], [8.957, -13.199, 9.8], [6.216, -10.035, 9.8], [9.324, -10.767, 9.734], [6.584, -7.602, 9.734], [3.843, -4.438, 9.734], [1.103, -1.273, 9.734], [6.279, -18.678, 9.734], [3.539, -15.514, 9.734], [0.798, -12.349, 9.734], [-1.942, -9.185, 9.734], [9.172, -16.305, 9.734], [6.432, -13.14, 9.734], [3.691, -9.976, 9.734], [0.95, -6.811, 9.734], [-1.79, -3.647, 9.734], [0.929, -6.787, 7.23], [-1.811, -3.622, 7.23], [9.303, -10.742, 7.23], [6.563, -7.578, 7.23], [3.822, -4.413, 7.23], [1.082, -1.249, 7.23], [6.258, -18.654, 7.23], [3.518, -15.489, 7.23], [0.777, -12.325, 7.23], [-1.964, -9.16, 7.23], [9.151, -16.28, 7.23], [6.41, -13.116, 7.23], [3.67, -9.951, 7.23], [6.778, -10.684, 7.0], [4.037, -7.519, 7.0], [1.297, -4.354, 7.0], [12.411, -11.475, 7.0], [9.671, -8.31, 7.0], [6.93, -5.146, 7.0], [-1.748, -12.266, 7.0], [-4.489, -9.101, 7.0], [6.626, -16.221, 7.0], [3.885, -13.057, 7.0], [1.145, -9.892, 7.0], [-1.596, -6.728, 7.0], [9.519, -13.848, 7.0]]}, "structure_after_dft": {"cell_A": [[-5.938, -10.285, 0.0], [13.855, -10.285, 0.0], [0.0, 0.0, 31.221]], "symbols": ["Te", "Pt", "Te", "Te", "Pt", "Te", "Te", "Pt", "Te", "Te", "Pt", "Te", "Te", "Pt", "Te", "Te", "Pt", "Te", "Te", "Pt", "Te", "Te", "Pt", "Te", "Te", "Pt", "Te", "Te", "Pt", "Te", "Te", "Pt", "Te", "Te", "Pt", "Te", "Te", "Pt", "Te", "Te", "Pt", "Te", "Te", "Pt", "Te", "As", "As", "As", "As", "As", "As", "As", "As", "As", "As", "As", "As", "As", "As", "As", "As", "As", "As", "As", "As", "As", "As", "As", "As", "As", "As", "As", "As", "As", "As", "As", "As", "As", "As", "As", "As", "As", "As", "As", "As", "As", "As", "As", "As", "As", "As", "As", "As", "As", "As", "As", "As", "As", "As", "As", "As", "As", "As", "As", "As", "As", "As", "As", "As", "As", "As", "As", "As", "As", "As", "As", "As", "As", "As", "As", "As", "As", "As", "As", "As", "As", "As", "As", "As", "As", "As", "As", "As", "As", "As", "As", "As", "As", "As", "As", "As", "As", "As", "As", "As", "As", "As", "As", "As", "As", "As", "As", "As", "As", "As", "As", "As", "As", "As", "As", "As", "As", "As", "As", "As", "As", "As", "As", "As", "As", "As", "As", "As", "As", "As"], "positions_A": [[7.801, -31.466, 24.108], [7.796, -29.174, 22.709], [9.774, -30.317, 21.3], [5.819, -28.028, 24.113], [5.812, -25.738, 22.712], [7.786, -26.885, 21.31], [3.85, -24.582, 24.128], [3.835, -22.307, 22.703], [5.823, -23.445, 21.316], [13.729, -34.886, 24.143], [13.734, -32.595, 22.742], [15.696, -33.744, 21.327], [11.74, -31.446, 24.125], [11.751, -29.165, 22.705], [13.737, -30.322, 21.329], [9.773, -28.013, 24.105], [9.773, -25.73, 22.693], [11.764, -26.876, 21.306], [7.795, -24.59, 24.114], [7.793, -22.296, 22.728], [9.767, -23.433, 21.303], [5.799, -21.162, 24.133], [5.812, -18.874, 22.741], [7.781, -20.013, 21.327], [15.73, -31.444, 24.131], [15.716, -29.165, 22.708], [17.702, -30.295, 21.305], [13.735, -28.03, 24.12], [13.74, -25.74, 22.712], [15.713, -26.877, 21.297], [11.752, -24.601, 24.111], [11.763, -22.313, 22.698], [13.74, -23.462, 21.292], [9.794, -21.164, 24.118], [9.784, -18.882, 22.702], [11.762, -20.029, 21.289], [7.818, -17.742, 24.137], [7.802, -15.452, 22.737], [9.765, -16.592, 21.305], [17.676, -28.015, 24.135], [17.691, -25.741, 22.715], [19.683, -26.881, 21.335], [15.715, -24.598, 24.12], [15.717, -22.319, 22.7], [17.713, -23.458, 21.314], [5.39, -17.693, 18.044], [2.642, -14.519, 18.071], [-0.088, -11.349, 18.071], [-2.827, -8.186, 18.053], [8.278, -15.31, 18.053], [5.537, -12.145, 18.062], [2.808, -8.978, 18.053], [0.074, -5.821, 18.025], [11.176, -12.947, 18.022], [8.423, -9.778, 18.057], [5.692, -6.607, 18.078], [2.964, -3.443, 18.066], [0.226, -0.285, 18.042], [-2.569, -11.296, 17.966], [8.549, -18.415, 17.965], [5.8, -15.254, 17.959], [3.057, -12.09, 17.958], [0.323, -8.922, 17.962], [-2.414, -5.758, 17.962], [8.69, -12.876, 17.951], [5.939, -9.71, 17.945], [3.207, -6.548, 17.953], [0.476, -3.388, 17.963], [11.594, -10.513, 17.963], [8.846, -7.348, 17.955], [0.162, -14.464, 17.956], [8.568, -7.037, 15.487], [-0.11, -14.157, 15.487], [-2.851, -10.992, 15.487], [8.264, -18.113, 15.487], [5.523, -14.948, 15.487], [2.782, -11.784, 15.487], [0.042, -8.619, 15.487], [-2.699, -5.455, 15.487], [8.416, -12.575, 15.487], [5.675, -9.41, 15.487], [2.935, -6.246, 15.487], [0.194, -3.081, 15.487], [11.309, -10.201, 15.487], [0.562, -0.649, 15.485], [5.739, -18.054, 15.485], [2.998, -14.889, 15.485], [0.258, -11.725, 15.485], [-2.483, -8.56, 15.485], [8.631, -15.68, 15.485], [5.891, -12.516, 15.485], [3.15, -9.351, 15.485], [0.41, -6.187, 15.485], [11.524, -13.307, 15.485], [8.784, -10.142, 15.485], [6.043, -6.978, 15.485], [3.302, -3.813, 15.485], [6.022, -6.953, 12.706], [3.281, -3.789, 12.706], [0.541, -0.624, 12.706], [5.717, -18.029, 12.706], [2.977, -14.865, 12.706], [0.236, -11.7, 12.706], [-2.504, -8.536, 12.706], [8.61, -15.656, 12.706], [5.87, -12.491, 12.706], [3.129, -9.327, 12.706], [0.388, -6.162, 12.706], [11.503, -13.282, 12.706], [8.762, -10.118, 12.706], [11.871, -10.85, 12.488], [9.13, -7.686, 12.488], [0.452, -14.806, 12.488], [-2.289, -11.641, 12.488], [8.826, -18.762, 12.488], [6.085, -15.597, 12.488], [3.344, -12.432, 12.488], [0.604, -9.268, 12.488], [-2.137, -6.104, 12.488], [8.978, -13.224, 12.488], [6.237, -10.059, 12.488], [3.497, -6.895, 12.488], [0.756, -3.73, 12.488], [3.476, -6.87, 9.84], [0.735, -3.706, 9.84], [11.85, -10.826, 9.84], [9.109, -7.661, 9.84], [0.43, -14.781, 9.84], [-2.31, -11.617, 9.84], [8.804, -18.737, 9.84], [6.064, -15.572, 9.84], [3.323, -12.408, 9.84], [0.583, -9.244, 9.84], [-2.158, -6.079, 9.84], [8.957, -13.199, 9.84], [6.216, -10.035, 9.84], [9.324, -10.767, 9.806], [6.584, -7.602, 9.806], [3.843, -4.438, 9.806], [1.103, -1.273, 9.806], [6.279, -18.678, 9.806], [3.539, -15.514, 9.806], [0.798, -12.349, 9.806], [-1.942, -9.185, 9.806], [9.172, -16.305, 9.806], [6.432, -13.14, 9.806], [3.691, -9.976, 9.806], [0.95, -6.811, 9.806], [-1.79, -3.647, 9.806], [0.929, -6.787, 7.327], [-1.811, -3.622, 7.327], [9.303, -10.742, 7.327], [6.563, -7.578, 7.327], [3.822, -4.413, 7.327], [1.082, -1.249, 7.327], [6.258, -18.654, 7.327], [3.518, -15.489, 7.327], [0.777, -12.325, 7.327], [-1.964, -9.16, 7.327], [9.151, -16.28, 7.327], [6.41, -13.116, 7.327], [3.67, -9.951, 7.327], [6.778, -10.684, 7.14], [4.037, -7.519, 7.14], [1.297, -4.354, 7.14], [12.411, -11.475, 7.14], [9.671, -8.31, 7.14], [6.93, -5.146, 7.14], [-1.748, -12.266, 7.14], [-4.489, -9.101, 7.14], [6.626, -16.221, 7.14], [3.885, -13.057, 7.14], [1.145, -9.892, 7.14], [-1.596, -6.728, 7.14], [9.519, -13.848, 7.14]]}}], "run_times": ["starting structure from the learned potential PET-MAD, 2 runs (149 to 175 atoms): 68 to 69 s each on 16 vCPUs (AMD EPYC, Intel Xeon).", "r²SCAN+rVV10 relaxation in our DFT code, 2 runs (149 to 175 atoms): 1,529 to 2,612 s each on 60 vCPUs (AMD EPYC, Intel Xeon).", "r²SCAN+rVV10 single point in our DFT code, 2 runs (149 to 175 atoms): 243 to 305 s each on 60 vCPUs (AMD EPYC, Intel Xeon).", "r²SCAN+rVV10 single points on the whole and its two parts in our DFT code, 2 runs (149 to 175 atoms): 648 to 1,571 s each on 60 vCPUs (AMD EPYC, Intel Xeon)."]}